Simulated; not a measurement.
{"formula": "GaSe", "space_group": "P6_3mc", "property": "Raman spectrum", "method": {"name": "harmonic modes at Γ, from force constants by displacements in r²SCAN+rVV10, and Born charges and Raman tensors by perturbation theory in r²SCAN, with Placzek's formula for a powder's areas at 532 nm and 300 K, off resonance", "program": "The DFT code, with our own scripts for the modes, their symmetries and their areas", "known_error": "In our tests on 40 insulators, half of 110 measured Raman lines were met within 1.4%, and nine in ten within 7%; the line of largest area was the one that is measured strongest in 8 of 10 crystals (whose spectra we took from memory), and no efficiency was set against a measured one."}, "notes": ["Strongest means of largest area. Widths aren't calculated, and a narrow line may stand taller.", "Only a few kinds of bond are examined in naming a mode's motion, so it may also stretch others.", "Polar modes are given at their transverse frequencies, with only the Raman area that is scattered within about 15 cm⁻¹ of those. Their longitudinal and oblique waves scatter at other frequencies, and are left out of the lines, the total and the shares.", "Stability away from Γ wasn't calculated.", "The remaining notes are on the crystal's structure and ground state.", "The gap in r²SCAN+rVV10 is typically 20 to 30% too narrow, by our tests."], "caution": "Some of these results are doubtful; see the notes after them.", "structure": {"cell": {"a": 3.755, "c": 32.175}, "sites": [["Ga", "2a", 0, 0, 0], ["Ga", "2a", 0, 0, 0.0756], ["Ga", "2b", "1/3", "2/3", 0.2496], ["Ga", "2b", "1/3", "2/3", 0.3252], ["Se", "2a", 0, 0, 0.2137], ["Se", "2a", 0, 0, 0.3612], ["Se", "2b", "1/3", "2/3", 0.464], ["Se", "2b", "1/3", "2/3", 0.6116]], "relaxed_in": "r²SCAN+rVV10", "starting_structure": "a measured one from the Crystallography Open Database"}, "values": {"lines_allowed_by_symmetry": 22, "strongest_line_cm-1": 135, "strongest_line_percent_of_area": 75, "strongest_line_efficiency_1e-9_per_cm_per_sr": 3900, "total_efficiency_1e-9_per_cm_per_sr": 5200, "lines": [{"frequency_cm-1": 13, "symmetry": "E2", "area_percent_of_strongest": null, "kinetic_energy_and_motion": "Se 53%, Ga 47%"}, {"frequency_cm-1": 13, "symmetry": "E2", "area_percent_of_strongest": null, "kinetic_energy_and_motion": "Se 53%, Ga 47%"}, {"frequency_cm-1": 19, "symmetry": "E1", "area_percent_of_strongest": null, "kinetic_energy_and_motion": "Se 52%, Ga 48%"}, {"frequency_cm-1": 36, "symmetry": "A1", "area_percent_of_strongest": null, "kinetic_energy_and_motion": "Se 52%, Ga 48%"}, {"frequency_cm-1": 57, "symmetry": "E1", "area_percent_of_strongest": "<1", "kinetic_energy_and_motion": "Se 53%, Ga 47%"}, {"frequency_cm-1": 58, "symmetry": "E2", "area_percent_of_strongest": "<1", "kinetic_energy_and_motion": "Se 53%, Ga 47%"}, {"frequency_cm-1": 58, "symmetry": "E2", "area_percent_of_strongest": "<1", "kinetic_energy_and_motion": "Se 53%, Ga 47%"}, {"frequency_cm-1": 59, "symmetry": "E1", "area_percent_of_strongest": 21, "kinetic_energy_and_motion": "Se 53%, Ga 47%"}, {"frequency_cm-1": 129, "symmetry": "A1", "area_percent_of_strongest": "<1", "kinetic_energy_and_motion": "Se 85%, Ga 15%"}, {"frequency_cm-1": 135, "symmetry": "A1", "area_percent_of_strongest": 100, "kinetic_energy_and_motion": "Se 85%, Ga 15%"}, {"frequency_cm-1": 208, "symmetry": "E1", "area_percent_of_strongest": "<1", "kinetic_energy_and_motion": "Ga 53%, Se 47%; stretches Ga–Se"}, {"frequency_cm-1": 208, "symmetry": "E2", "area_percent_of_strongest": "<1", "kinetic_energy_and_motion": "Ga 53%, Se 47%; stretches Ga–Se"}, {"frequency_cm-1": 208, "symmetry": "E2", "area_percent_of_strongest": "<1", "kinetic_energy_and_motion": "Ga 53%, Se 47%; stretches Ga–Se"}, {"frequency_cm-1": 208, "symmetry": "E1", "area_percent_of_strongest": 3, "kinetic_energy_and_motion": "Ga 53%, Se 47%; stretches Ga–Se"}, {"frequency_cm-1": 213, "symmetry": "E1", "area_percent_of_strongest": "<1", "kinetic_energy_and_motion": "Ga 53%, Se 47%; stretches Ga–Se"}, {"frequency_cm-1": 213, "symmetry": "E2", "area_percent_of_strongest": "<1", "kinetic_energy_and_motion": "Ga 53%, Se 47%; stretches Ga–Se"}, {"frequency_cm-1": 214, "symmetry": "E2", "area_percent_of_strongest": "<1", "kinetic_energy_and_motion": "Ga 53%, Se 47%; stretches Ga–Se"}, {"frequency_cm-1": 214, "symmetry": "E1", "area_percent_of_strongest": "<1", "kinetic_energy_and_motion": "Ga 52%, Se 48%; stretches Ga–Se"}, {"frequency_cm-1": 239, "symmetry": "A1", "area_percent_of_strongest": "<1", "kinetic_energy_and_motion": "Ga 53%, Se 47%; stretches Ga–Se"}, {"frequency_cm-1": 247, "symmetry": "A1", "area_percent_of_strongest": "<1", "kinetic_energy_and_motion": "Ga 52%, Se 48%; stretches Ga–Se"}, {"frequency_cm-1": 309, "symmetry": "A1", "area_percent_of_strongest": 7, "kinetic_energy_and_motion": "Ga 85%, Se 15%"}, {"frequency_cm-1": 310, "symmetry": "A1", "area_percent_of_strongest": "<1", "kinetic_energy_and_motion": "Ga 85%, Se 15%"}], "optical_modes_by_where_symmetry_allows_them": {"Raman": "8E2", "Raman and infrared": "7A1 + 7E1", "neither Raman nor infrared": "8B1"}, "mean_electronic_permittivity": 6.82}, "measured": ["Measured on GaSe (phase not stated): electronic permittivity 7.443 (high frequency).", "Measured on GaSe (phase not stated): electronic permittivity 7 (single crystal, optical dielectric constant)."], "ground_state": {"method": "r²SCAN+rVV10", "program": "dft", "energy_above_hull_meV_per_atom": 0, "magnetic_order": "none"}, "notes_on_the_results": {"notes": ["Its lines under 50 cm⁻¹ aren't counted among the strongest, in the shares or in the efficiencies. They lie close to the laser's own line, and their areas go nearly as the inverse square of an unsure frequency. As calculated, and in percent of the strongest line above 50 cm⁻¹, those areas are 2 at 13, 3 at 13, under 1 at 19 and under 1 at 36 cm⁻¹.", "In the vibration at 135 cm⁻¹, with the largest move of an atom taken as 0.1 Å, the first-order changes of length include +0.09 Å for Ga–Ga (2.43 Å long) and +0.03 Å for Ga–Se (2.46 Å long).", "For the three strongest lines above 50 cm⁻¹, the sites with at least 15% of the kinetic energy are: Se2 (22%), Se1 (21%), Se4 (21%) and Se3 (21%) in the A1 line at 135 cm⁻¹; none in the E1 line at 59 cm⁻¹; Ga1 (33%) and Ga2 (33%) in the A1 line at 309 cm⁻¹. An element's sites are numbered in the structure's order.", "With a least direct gap of only 1.44 eV in r²SCAN+rVV10, the Raman strengths are rough, and in our test a gap of 1.2 eV gave ZnO the wrong strongest line. They grow fast as a gap narrows, so any error in the gap shows in them, and a laser of 2.33 eV that is near the real gap, or above it, gives other strengths, by resonance.", "The lowest frequency is too near zero to tell whether the crystal would distort, since for such a vibration a real one under 20 cm⁻¹ can't be told from an imaginary one."]}, "run_times": {"this_property": ["r²SCAN+rVV10 finite-difference Γ-point phonons with their ground state (16 atoms, 64 k-points): 8 s on one H100 GPU.", "r²SCAN DFPT permittivity and Born charges with their ground state (16 atoms, 64 k-points, 288-point k-mesh for the density and further k-points of its own for the field's response): 2.4 min on 16 vCPUs (AMD EPYC).", "r²SCAN DFPT Raman tensors and χ⁽²⁾ with their ground state (16 atoms, 36 k-points, 392-point k-mesh for the density and further k-points of its own for the field's response): 48 s on one H100 GPU.", "Together these used 38 vCPU-minutes and 55 s of an H100."]}}